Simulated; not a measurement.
{"formula": "Y3AlC", "space_group": "Pm-3m", "property": "relaxed structure and formation energy", "method": {"name": "r²SCAN", "program": "dft", "known_error": "On alloys and other crystals with few anions or none in our tests, it missed measured formation enthalpies by 0.05 eV per atom and volumes by 1.5% on average."}, "notes": ["A learned potential took the relaxation's first steps, and DFT finished it. No distortion of lower symmetry was looked for, except any that an order of spins or orbitals brings, so the crystal may be unstable against one.", "The hull is built from a list of measured and predicted phases of these elements, in the same method. Most of those were relaxed by a learned potential and then loosely by DFT, which in a few left the potential's cell as it was.", "In our tests the cohesive energies of 22 transition metals missed by 0.4 eV per atom on average, and a compound carries its elements' errors in proportion.", "Our list of phases has no other structure of this formula, so none was compared."], "caution": "Some of these results are doubtful; see the notes after them.", "structure": {"cell": {"a": 4.887}, "sites": [["Y", "3c", 0, 0.5, 0.5], ["Al", "1a", 0, 0, 0], ["C", "1b", 0.5, 0.5, 0.5]], "relaxed_in": "r²SCAN", "before_relaxation": {"source": "a calculated one from the Materials Project", "space_group": "Pm-3m", "cell": {"a": 4.886}, "sites": [["Y", "3c", 0, 0.5, 0.5], ["Al", "1a", 0, 0, 0], ["C", "1b", 0.5, 0.5, 0.5]]}}, "values": {"formation_energy_eV_per_atom": -0.534, "energy_above_hull_meV_per_atom": 0, "cohesive_energy_eV_per_atom": 5.25, "band_gap_eV": 0.0, "states_at_fermi_level_per_eV_per_atom": 0.09, "unenhanced_sommerfeld_coefficient_mJ_per_K2_per_mol_of_atoms": 0.22, "density_g_per_cm3": 4.35, "volume_Å3_per_atom": 23.35, "magnetic_order": "none", "dimensions_of_bonding": 3, "is_polar": false, "nearest_neighbours_Å": {"Y–C": 2.44, "Y–Al": 3.46}, "neighbours": {"Y": "2 C at 2.44 Å (180° apart), 8 Y at 3.46 Å and 4 Al at 3.46 Å", "Al": "12 Y at 3.46 Å [cuboctahedron]", "C": "6 Y at 2.44 Å [CY₆ octahedron]"}, "lowest_mixture_of_other_formulas": [{"formula": "Y2C", "space_group": "R-3m", "share_of_atoms": 0.6, "formation_energy_eV_per_atom": -0.418, "structure_is_from": "the Materials Project"}, {"formula": "YAl", "space_group": "Pbcm", "share_of_atoms": 0.4, "formation_energy_eV_per_atom": -0.479, "structure_is_by_analogy": true}], "energy_above_that_mixture_meV_per_atom": -92}, "notes_on_the_results": {"notes": ["The states at the Fermi level are averaged over about 0.1 eV. Its bands overlap so little that this average may be what gives it most of them, so they and the Sommerfeld coefficient are only rough.", "The formation energy is relative to hcp Y (ferromagnetic in r²SCAN, unlike the real metal; the moments lower it by about 40 meV per atom), fcc Al and graphite.", "The relaxed crystal is itself among the listed phases, one from the Materials Project, and the Materials Project or the COD lists a sample in its space group.", "No lower state came from starting with parallel spins.", "It has no gap, as the valence and conduction bands overlap, by at least 0.17 eV.", "Its bands, in r²SCAN, touch or overlap only slightly, and that functional can close a real gap."]}, "run_times": {"relaxation_and_ground_state": ["r²SCAN single point, 5 runs (5 atoms): from 3 s (7×7×7 k-mesh, light settings) to 9 s (7×7×7 k-mesh, spin-polarised, light settings) on 4 vCPUs (AMD EPYC), summing to 28 s.", "r²SCAN relaxation (5 atoms, 500 k-points, 4 steps): 19 s on 4 vCPUs (AMD EPYC).", "r²SCAN single point with band energies, 4 runs (5 atoms, 500 k-points): from 2 s (bands at 7 k-points) to 6 s (bands at 232 k-points) on 4 vCPUs (AMD EPYC), summing to 17 s.", "Together these used 4.3 vCPU-minutes."]}}